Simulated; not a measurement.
{"formula": "AcPdGa", "space_group": "P-6m2", "property": "orbital make-up of the electronic states", "method": {"name": "r²SCAN, with Löwdin's projections of the states", "program": "our DFT code", "known_error": "In our tests on 61 crystals, our DFT code and VASP agreed within 0.05 eV on a centre and 1 point on a share nine times in ten, but another choice of orbitals often changes a share by 10 to 60% of itself, and typically moves a centre by 0.1 eV, or by 0.3 for an early metal's d and 0.7 for a metal's p."}, "notes": ["Our DFT code projects the states on free atoms' orbitals, made orthogonal by Löwdin's method, and our own script averages over energy, so counts and shares are approximate.", "A shell's centre is the mean energy of the middle 80% of its filled states, over all its element's atoms, and its marks are the means around their 10% and 90% points. Its count includes its share of the bonds, so a formally empty shell has one too.", "Energies are from the Fermi level, and states are counted down to −12 eV, or −17 for Ac 6d, Ga 4s and Ga 4p. A shell may have gaps between its marks, so its centre is a mean and needn't be a level. Weight in a distant band can pull a mark far out, and the centre too.", "Densities of states are of both spins, and are converged to about 5%, except beside narrow peaks and in dips. Those at the Fermi level are averaged over about 0.1 eV, so beside a steep edge they take in its tail.", "The rest of the states lies in shells that aren't named, such as most elements' outer s, or in no orbital, as between the atoms. Most metals' empty p shells aren't projected on, so their neighbours' counts and shares take in part of that weight.", "The d shell of Ac is wide enough to take in part of the neighbours' states, so its weight in the filled states and at the Fermi level can be too high.", "The f shell of Ac is empty in the free atom, so its count is mixed in from other states, and its weight in the filled states and at the Fermi level depends much on the projection.", "The values leave out spin–orbit coupling."], "values": {"filled_shells": {"Ac 6d": {"electrons_per_atom": 2.0, "centre_eV": -2.62, "lower_mark_eV": -6.7, "upper_mark_eV": -0.3}, "Ac 5f": {"electrons_per_atom": 0.4, "centre_eV": -2.44, "lower_mark_eV": -6.3, "upper_mark_eV": -0.3}, "Pd 4d": {"electrons_per_atom": 9.2, "centre_eV": -3.2, "lower_mark_eV": -3.9, "upper_mark_eV": -2.2}, "Ga 4s": {"electrons_per_atom": 1.2, "centre_eV": -6.34, "lower_mark_eV": -7.3, "upper_mark_eV": -2.0}, "Ga 4p": {"electrons_per_atom": 2.1, "centre_eV": -2.14, "lower_mark_eV": -7.3, "upper_mark_eV": -0.2}}, "states_at_the_fermi_level_per_eV_per_atom": 0.67, "mean_states_per_eV_per_atom_in_ranges_from_the_fermi_level": {"−1.5 to 0 eV": 0.55, "−0.3 to 0 eV": 0.7, "0 to 0.3 eV": 0.64, "0 to 1.5 eV": 0.74}, "shares_at_the_fermi_level_percent": {"Ga 4p": 45, "Ac 6d": 30, "Pd 4d": 10, "Ac 5f": 6, "Ga 4s": 2, "the rest": 6}, "states_at_the_fermi_level_per_eV_per_atom_of_its_element": {"Ac 6d": 0.61, "Ac 5f": 0.13, "Pd 4d": 0.21, "Ga 4s": 0.044, "Ga 4p": 0.9}}, "structure": {"cell": {"a": 4.512, "c": 4.254}, "sites": [["Ac", "1a", 0, 0, 0], ["Pd", "1d", "1/3", "2/3", 0.5], ["Ga", "1f", "2/3", "1/3", 0.5]], "relaxed_in": "r²SCAN", "starting_structure": "a calculated one from the Alexandria database"}, "ground_state": {"method": "r²SCAN", "program": "our DFT code", "energy_above_hull_meV_per_atom": 0, "magnetic_order": "none"}, "notes_on_the_results": {"notes": ["Within 1.5 eV of the Fermi level the density of states, per eV and atom and averaged over about 0.1 eV, is highest (1.21) at +0.60 eV. It stays above half of that from −0.28 to +0.88 eV. Within 1.5 eV of the Fermi level it is lowest (0.25) at −1.25 eV."]}, "run_times": {"this_property": ["Our DFT code, r²SCAN single point with density of states (3 atoms, 648 k-points, 4,624-point k-mesh for the density of states): 75 s on 4 vCPUs (Intel Xeon)."]}}